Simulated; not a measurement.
{"formula": "ScAlSn", "space_group": "Cmcm", "property": "Bader charges", "method": {"name": "r²SCAN, with Bader's analysis of the density", "program": "our DFT code", "known_error": "In our tests on over 100 crystals, our DFT code's and VASP's mean charges of an element differed by 0.01 e in the median, and by about 0.3 e at most, in perchlorates, where our DFT code's match a calculation with all the electrons."}, "notes": ["A Bader charge is not an oxidation state: in a salt it's usually smaller, and in an alloy it also counts how the atoms share the space.", "Our own script averages the atoms' charges, and gives any maximum of the density on a bond between two like atoms of a non-metal or metalloid to those atoms.", "Electrons between the atoms, as in an electride, count as an atom's unless the density has a maximum there.", "The values leave out spin–orbit coupling."], "structure": {"cell": {"a": 4.106, "b": 10.668, "c": 5.803}, "sites": [["Sc", "4c", 0, 0.3362, 0.25], ["Al", "4a", 0, 0, 0], ["Sn", "4c", 0, 0.6324, 0.25]], "relaxed_in": "r²SCAN", "starting_structure": "a calculated one from the Alexandria database"}, "values": {"mean_charges_e": {"Sc": 1.43, "Al": 0.22, "Sn": -1.66}, "mean_basin_volumes_Å3": {"Sc": 12.6, "Al": 17.7, "Sn": 33.2}}, "ground_state": {"method": "r²SCAN", "program": "our DFT code", "energy_above_hull_meV_per_atom": 103, "magnetic_order": "none"}, "run_times": {"this_property": ["Our DFT code, r²SCAN single point with Bader charges (6 atoms, 756 k-points): 33 s on 4 vCPUs (Intel Xeon)."]}}